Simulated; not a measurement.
{"formula": "MgSnSb2", "space_group": "I-42d", "property": "point defect", "of": {"defect": "Nb on Sn's site"}, "method": {"name": "r²SCAN+rVV10 supercell at one k-point, searched from several starting structures in PBEsol, corrected for its size, and set against HSE06's band edges", "program": "VASP 6.6.1, with our DFT code for the band edges and the permittivity, and pydefect 0.10.1 for the correction", "known_error": "Twenty donors' levels were 0.15 eV from measured ones on average, but the seven deeper than 0.1 eV were 0.4 off and the worst 1.4; formation energies were 0.5 eV off for Schottky and Frenkel pairs, nearly all in halides, and a like calculation of neutral oxygen vacancies was 0.8 eV off."}, "notes": ["Charges from +1 to −3 were calculated, in a supercell of 48 atoms whose images lie 12.2 Å apart. There, at one mean-value k-point, away from Γ, VASP relaxed 19 defect structures with PBEsol, and then, with r²SCAN+rVV10, the best at each charge that the defect held. A relaxation stops, often at its first step in the second functional, once it is predicted to gain under 4 meV more in the first or 8 meV in the second, and that gain is counted. One that runs out of steps may have up to 50 meV left. The size correction (after Kumagai and Oba) uses a static permittivity of 13.3 to 14.1 by axis.", "Where Nb has a partly filled d or f shell, its levels are less sure, since r²SCAN misplaces such a shell.", "Each charge's spin was chosen at a k-point that splits degenerate levels, and in PBEsol unless another came close there, so a higher one may be the true one. Only the nearest neighbours are listed, so longer bonds may be left out.", "The remaining notes are on the crystal's structure and ground state.", "Without spin–orbit coupling, a narrow gap in r²SCAN+rVV10 of a compound of Sb, Te, Hg or Tl can be too wide as well as too narrow.", "With spin–orbit coupling a gap in r²SCAN+rVV10 is usually too narrow, so it needn't be nearer the real one than the gap without."], "caution": "Some of these results are doubtful; see the notes after them.", "values": {"host_band_gap_eV": 1.02, "stable_charges": [1, 0, -1], "transition_levels": [{"charges": "+1/0", "above_valence_band_eV": 0.18, "below_conduction_band_eV": 0.85}, {"charges": "0/-1", "above_valence_band_eV": 0.7, "below_conduction_band_eV": 0.32}], "formation_energy_with_fermi_level_at_valence_band_top_eV": {"+1": 2.23, "0": 2.41, "-1": 3.11, "-2": 4.59}, "formation_energy_with_fermi_level_in_mid_gap_eV": 2.41, "growth_for_these_energies": {"favours_the_defect": "most", "chemical_potentials_from_elements_at_0_K_eV": {"Nb": -1.03, "Sn": -0.03}, "in_equilibrium_with": ["the phases into which the crystal would decompose, in its place", "elemental Sb", "solid SnSb (structure by analogy)", "solid NbSb₂ from the Materials Project"]}, "unpaired_electrons": {"+1": 0, "0": 1, "-1": 2}, "capture_of_a_carrier": {"charge_before": -1, "captures": "hole", "zero_phonon_line_eV": 0.7, "relaxation_energy_eV": 0.07, "mean_phonon_energy_meV": null, "huang_rhys_factor": null, "classical_barrier_to_nonradiative_capture_eV": null, "emission_peak_if_radiative_eV": 0.63, "emission_width_at_300_K_eV": 0.14}}, "structure": {"cell": {"a": 6.538, "c": 12.842}, "sites": [["Mg", "4a", 0, 0, 0], ["Sn", "4b", 0, 0, 0.5], ["Sb", "8d", 0.249, 0.25, 0.125]], "relaxed_in": "r²SCAN+rVV10", "starting_structure": "a calculated one, made by putting other elements into a structure from the Materials Project or the Crystallography Open Database and relaxing it with the learned potential PET-OMat"}, "ground_state": {"method": "r²SCAN+rVV10", "program": "our DFT code", "energy_above_hull_meV_per_atom": 22, "magnetic_order": "none"}, "notes_on_the_results": {"notes": ["Aligned by the mean electrostatic potential, HSE06's valence-band top lies 0.16 eV below r²SCAN+rVV10's, and its conduction-band bottom 0.08 eV above r²SCAN+rVV10's, whose gap is 0.78 eV with the supercell's settings. These values leave out spin–orbit coupling, which narrows the ground state's gap by 0.18 eV. Unless it is said below, a deep level stays put while those edges move, so its depth changes by that edge's shift.", "At a charge of +1, it has 4 Sb at 2.68 to 2.71 Å, where Sn had 4 Sb at 2.82 Å. At a charge of 0, with one unpaired electron and 77% of the atoms' spin on one Nb, it has 4 Sb at 2.72 Å, where Sn had 4 Sb at 2.82 Å. At a charge of −1, with two unpaired electrons and 82% of the atoms' spin on one Nb, it has 4 Sb at 2.74 Å, where Sn had 4 Sb at 2.82 Å.", "These energies put the crystal 22 meV per atom above its competing phases of other formulas, which is within the functional's error, so it is taken as level with them, which narrows the chemical potentials' range or fixes them.", "At a charge of −1 the defect can capture a hole from the valence-band top, which frees 0.70 eV. The atoms then move, by 2.3 amu^½ Å in mass-weighted distance, and give 0.07 eV to phonons, so the emission peaks at 0.63 eV. They relax too little within the cell for the phonons' energy to be told from noise, but by a classical estimate the band is 0.14 eV wide at half its height at 300 K. As it came, that energy is 22 meV, for a Huang–Rhys factor of 3.0, which is only for information. The two states' parabolas cross 1.5 eV up, which is the classical barrier to capture without light. Any error in HSE06's gap passes into these energies. This isn't the light of a transition within Nb's own d or f shells, which wasn't calculated. With so little relaxation the barrier can't be told from noise either. In our tests in GaN, this method's emission peaks were 0.15 to 0.9 eV too low.", "With the Fermi level at the valence-band top, the formation energy is 6.35 eV at a charge of −3. By these runs that charge is never stable, and in a larger cell the defect may not keep it."]}, "run_times": {"this_property": ["Our DFT code, r²SCAN single point, 2 runs (8 atoms): 6 s (32 k-points) and 10 s (147 k-points) on 4 vCPUs.", "Our DFT code, r²SCAN single point with band energies, 3 runs (8 atoms, 75 k-points): from 5 s (bands at 4 k-points) to 23 s (bands at 61 k-points) on 4 vCPUs, summing to 37 s.", "Our DFT code, HSE06 single point with band energies (8 atoms, 75 k-points, bands at 2 k-points): 45 s on 16 vCPUs (AMD EPYC).", "Our DFT code, r²SCAN DFPT Γ-point phonons, permittivity and Born charges with their ground state (8 atoms, 75 k-points, further k-points of its own for the field's response): 1.9 min on 4 vCPUs (AMD EPYC 9R45).", "pydefect, finite-size charge corrections, 23 runs: 2 to 3 s each on 4 vCPUs (AMD EPYC), summing to 51 s.", "Its runs, timed or not, include those on the perfect crystal, and any on an element, but not those behind its hull of competing phases."]}}